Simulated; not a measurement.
{"formula": "Ba2Br3Cl", "space_group": "P-4m2", "property": "electric field gradients and quadrupole couplings", "method": {"name": "r²SCAN+rVV10", "program": "dft", "known_error": "In our tests on 74 crystals, 83 quadrupole couplings of various elements lay typically 10% from the measured ones, and within 25% four times in five, though small ones can be far off."}, "notes": ["The gradients are for atoms at rest. Vzz is the tensor's principal value of largest size. A coupling is the size of eQVzz/h, for the isotope's tabulated quadrupole moment Q (Stone, IAEA, INDC(NDS)-0833, 2021). A site's number counts its element's sites in the structure's order.", "The remaining notes are on the crystal's structure and ground state.", "The gap of a halide in r²SCAN+rVV10 is typically 25 to 35% too narrow, by our tests."], "caution": "Some of these results are doubtful; see the notes after them.", "structure": {"cell": {"a": 5.357, "c": 7.577}, "sites": [["Ba", "2g", 0, 0.5, 0.2562], ["Br", "1a", 0, 0, 0], ["Br", "1b", 0.5, 0.5, 0], ["Br", "1c", 0.5, 0.5, 0.5], ["Cl", "1d", 0, 0, 0.5]], "relaxed_in": "r²SCAN+rVV10", "starting_structure": "a calculated one from the Open Quantum Materials Database"}, "values": {"sites": {"Ba": {"Vzz_1e21_V_per_m2": -0.75, "asymmetry": 0.98, "isotope": "137Ba", "quadrupole_coupling_size_MHz": 4.29, "highest_NQR_line_MHz": 2.46}, "Br1": {"Vzz_1e21_V_per_m2": 0.94, "asymmetry": 0.0, "isotope": "79Br", "quadrupole_coupling_size_MHz": 7.03, "highest_NQR_line_MHz": 3.52}, "Br2": {"Vzz_1e21_V_per_m2": 0.69, "asymmetry": 0.0, "isotope": "79Br", "quadrupole_coupling_size_MHz": 5.15, "highest_NQR_line_MHz": 2.57}, "Br3": {"Vzz_1e21_V_per_m2": -0.87, "asymmetry": 0.0, "isotope": "79Br", "quadrupole_coupling_size_MHz": 6.51, "highest_NQR_line_MHz": 3.25}, "Cl": {"Vzz_1e21_V_per_m2": -0.31, "asymmetry": 0.0, "Vzz_axis": "along c", "isotope": "35Cl", "quadrupole_coupling_size_MHz": 0.62, "highest_NQR_line_MHz": 0.31}}}, "ground_state": {"method": "r²SCAN+rVV10", "program": "dft", "energy_above_hull_meV_per_atom": 49, "magnetic_order": "none"}, "notes_on_the_results": {"notes": ["By Löwdin's projections, Cl's p orbital along the axis of Vzz holds 1.85 electrons, and the two across it 1.85 each on average. These counts move charge from anions to cations, so they compare only between sites with like neighbours, and to about 0.03 electron. In our tests an imbalance of under 0.2 electron followed the gradient poorly.", "Where the asymmetry is near 1, Vzz's sign and axis say little."]}, "run_times": {"this_property": ["r²SCAN+rVV10 single point with electric field gradients (6 atoms, 245 k-points): 14 s on 4 vCPUs (Intel Xeon).", "r²SCAN+rVV10 single point (6 atoms, 245 k-points): 21 s on 4 vCPUs (Intel Xeon).", "Together these used 2.3 vCPU-minutes."]}}